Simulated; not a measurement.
{"material": "monolayer PdSe₂ on Mo(100)", "family": "contacts to monolayer semiconductors", "design": {"channel": "PdSe2", "contact": "Mo", "face": "(100)"}, "system": "monolayer PdSe₂ on Mo(100)", "channel": "PdSe₂", "contact": "Mo", "contact_structure": "bcc", "contact_face": "(100)", "method": "One unstrained sheet on a slab of the contact, relaxed in r²SCAN+rVV10 by our DFT code, with 0.1 eV of Gaussian smearing, from a structure that the learned potential PET-MAD had chosen and relaxed. The free sheet's HSE06 band edges, with spin–orbit shifts from r²SCAN in VASP, are placed by the electrostatic potential at the sheet's innermost atoms. The values are the cells' weighted mean.", "check_against_measurements": {"summary": "Against published spectra of 18 monolayers on clean conductors (such as those of Bruix et al.), hole barriers were 0.20 eV off (root mean square, and 0.64 at worst), and the change from one channel to another 0.13 eV off, while three monolayer transistors' electron barriers (Xing et al. and Liu et al.) were 0.16 to 0.63 eV under the calculated ones. The change from one contact to another is much less sure: in those spectra it was 0.23 eV off, no better than predicting no change (0.20), and in devices, mostly of thicker flakes that were calculated as one sheet, it was 0.34 eV off against 0.42, a gain that rests on one laboratory's series, with only 5 of 14 large calculated changes measured at half their size or more. One more measured contact gave no result, as its relaxation didn't settle. A later comparison, with one spectrum each of MoSSe, WSSe, PtTe₂, phosphorene, arsenene and PbI₂ (such as that of Sakano et al.), was worse: their hole barriers were 0.38 eV off (0.73 for phosphorene), and a change of channel 0.41 eV, against 0.73 for predicting none. Beyond those, only the dichalcogenides of Mo and W, PtSe₂, InSe and GaSe were compared. The other properties, the metallic compounds and most of the other contacts weren't.", "properties": {"electron barrier": {"bar": "missed, with an error of 0.23 eV in a change of contact in spectra, against 0.20 for predicting no change, though it met the bar in devices and, over all the spectra, for a change of channel", "least_change_taken_as_resolved": "0.45 eV"}, "hole barrier": {"bar": "missed, with an error of 0.23 eV in a change of contact in spectra, against 0.20 for predicting no change, though it met the bar in devices and, over all the spectra, for a change of channel", "least_change_taken_as_resolved": "0.45 eV"}}, "failed": {"a barrier's change between two contacts, against spectra": "an error in a change of 0.23 eV, against a bar of 0.40 and 0.20 for predicting no change, though it beat that against devices"}}, "limits": "This is an ideal, clean and static contact to an undoped sheet, unlike a metal that is evaporated straight onto one. The free sheet's edges are moved rigidly, which leaves out the contact's screening of the gap and the mixing of their states. Barriers read from transistors can be far lower. Only pure Fe, Co and Ni have spin, and no charge density wave is looked for, though a contact's free top layer can relax into one. The sheet can shift one thin slab's work function by up to about 0.3 eV.", "caution": "Some of these results are doubtful; see the notes after them.", "definitions": "The electron barrier is the sheet's conduction edge less the Fermi level, and the hole barrier the Fermi level less its valence edge. The spacing is between the two facing planes of atoms. The work of separation parts the two without letting either relax.", "free_sheet": {"structure": "pentagonal", "lattice_A": [5.642, 5.847], "ionisation_energy_eV": 5.971, "electron_affinity_eV": 3.726}, "values": {"electron_barrier_eV": 1.349, "hole_barrier_eV": 0.896, "work_function_of_slab_underside_eV": 3.895, "vacuum_level_change_on_adding_sheet_eV": 1.178, "rigid_work_of_separation_J_per_m2": 5.271, "spacing_between_outer_planes_A": 1.594}, "cells": [{"contact_thickness": "6 planes", "contact_strains": [0.0316, -0.0045], "area_A2": 131.93, "weight": 0.5, "values": {"electron_barrier_eV": 1.466, "hole_barrier_eV": 0.779, "work_function_of_slab_underside_eV": 3.868, "vacuum_level_change_on_adding_sheet_eV": 1.261, "rigid_work_of_separation_J_per_m2": 5.321, "spacing_between_outer_planes_A": 1.595}, "largest_force_eV_per_A": 0.047, "structure_from_learned_potential": {"cell_A": [[11.283, 0.0, 0.0], [0.0, 11.693, 0.0], [0.0, 0.0, 26.281]], "symbols": ["Se", "Se", "Pd", "Pd", "Se", "Se", "Se", "Se", "Pd", "Pd", "Se", "Se", "Se", "Se", "Pd", "Pd", "Se", "Se", "Se", "Se", "Pd", "Pd", "Se", "Se", "Mo", "Mo", "Mo", "Mo", "Mo", "Mo", "Mo", "Mo", "Mo", "Mo", "Mo", "Mo", "Mo", "Mo", "Mo", "Mo", "Mo", "Mo", "Mo", "Mo", "Mo", "Mo", "Mo", "Mo", "Mo", "Mo", "Mo", "Mo", "Mo", "Mo", "Mo", "Mo", "Mo", "Mo", "Mo", "Mo", "Mo", "Mo", "Mo", "Mo", "Mo", "Mo", "Mo", "Mo", "Mo", "Mo", "Mo", "Mo", "Mo", "Mo", "Mo", "Mo", "Mo", "Mo", "Mo", "Mo", "Mo", "Mo", "Mo", "Mo", "Mo", "Mo", "Mo", "Mo", "Mo", "Mo", "Mo", "Mo", "Mo", "Mo", "Mo", "Mo", "Mo", "Mo", "Mo", "Mo", "Mo", "Mo"], "positions_A": [[1.472, -0.475, 16.792], [2.672, 2.735, 17.012], [3.714, 0.606, 17.162], [6.479, 3.463, 18.01], [4.584, 4.351, 16.708], [6.324, 1.471, 16.182], [1.252, 5.827, 18.412], [1.702, 8.115, 18.24], [2.871, 7.576, 16.116], [6.525, 9.293, 17.352], [4.794, 10.318, 15.988], [5.308, 7.174, 16.934], [7.545, -0.694, 18.884], [8.272, 2.521, 19.27], [9.092, 0.902, 17.736], [12.658, 5.001, 16.134], [8.181, 4.334, 16.042], [10.828, 2.27, 16.084], [6.79, 5.51, 19.281], [8.011, 8.591, 19.174], [8.014, 6.635, 17.561], [11.71, 9.052, 16.329], [9.111, 11.014, 15.906], [9.951, 7.131, 16.115], [0.778, 7.066, 14.502], [2.528, 10.055, 14.66], [0.068, 0.06, 14.722], [1.765, 2.679, 14.624], [3.594, 5.362, 14.579], [5.279, 8.096, 14.651], [6.93, 10.817, 14.619], [4.374, 0.902, 14.557], [6.068, 3.54, 14.674], [7.819, 6.328, 14.597], [9.514, 9.006, 14.514], [8.631, 1.726, 14.689], [10.376, 4.351, 14.625], [0.425, 9.426, 13.158], [2.148, 0.46, 13.133], [10.854, 2.274, 13.14], [1.326, 4.902, 13.169], [3.043, 7.644, 13.195], [4.737, 10.387, 13.106], [6.494, 1.337, 13.111], [3.917, 3.151, 13.125], [5.659, 5.894, 13.144], [7.373, 8.597, 13.116], [9.136, 11.311, 13.101], [8.224, 4.064, 13.142], [9.947, 6.712, 13.102], [0.0, 0.0, 11.51], [1.736, 2.698, 11.51], [10.415, 4.497, 11.51], [0.868, 7.196, 11.51], [2.604, 9.894, 11.51], [4.34, 0.9, 11.51], [6.076, 3.598, 11.51], [3.472, 5.397, 11.51], [5.208, 8.095, 11.51], [6.944, 10.794, 11.51], [8.679, 1.799, 11.51], [7.811, 6.296, 11.51], [9.547, 8.995, 11.51], [10.849, 2.249, 10.006], [1.302, 4.947, 10.006], [9.981, 6.746, 10.006], [0.434, 9.444, 10.006], [2.17, 0.45, 10.006], [3.906, 3.148, 10.006], [5.642, 5.847, 10.006], [3.038, 7.646, 10.006], [4.774, 10.344, 10.006], [6.51, 1.349, 10.006], [8.245, 4.048, 10.006], [7.377, 8.545, 10.006], [9.113, 11.243, 10.006], [10.415, 4.497, 8.326], [0.868, 7.196, 8.326], [9.547, 8.995, 8.326], [0.0, 0.0, 8.326], [1.736, 2.698, 8.326], [3.472, 5.397, 8.326], [5.208, 8.095, 8.326], [2.604, 9.894, 8.326], [4.34, 0.9, 8.326], [6.076, 3.598, 8.326], [7.811, 6.296, 8.326], [6.944, 10.794, 8.326], [8.679, 1.799, 8.326], [9.981, 6.746, 7.0], [0.434, 9.444, 7.0], [9.113, 11.243, 7.0], [10.849, 2.249, 7.0], [1.302, 4.947, 7.0], [3.038, 7.646, 7.0], [4.774, 10.344, 7.0], [2.17, 0.45, 7.0], [3.906, 3.148, 7.0], [5.642, 5.847, 7.0], [7.377, 8.545, 7.0], [6.51, 1.349, 7.0], [8.245, 4.048, 7.0]]}, "structure_after_dft": {"cell_A": [[11.283, 0.0, 0.0], [0.0, 11.693, 0.0], [0.0, 0.0, 26.281]], "symbols": ["Se", "Se", "Pd", "Pd", "Se", "Se", "Se", "Se", "Pd", "Pd", "Se", "Se", "Se", "Se", "Pd", "Pd", "Se", "Se", "Se", "Se", "Pd", "Pd", "Se", "Se", "Mo", "Mo", "Mo", "Mo", "Mo", "Mo", "Mo", "Mo", "Mo", "Mo", "Mo", "Mo", "Mo", "Mo", "Mo", "Mo", "Mo", "Mo", "Mo", "Mo", "Mo", "Mo", "Mo", "Mo", "Mo", "Mo", "Mo", "Mo", "Mo", "Mo", "Mo", "Mo", "Mo", "Mo", "Mo", "Mo", "Mo", "Mo", "Mo", "Mo", "Mo", "Mo", "Mo", "Mo", "Mo", "Mo", "Mo", "Mo", "Mo", "Mo", "Mo", "Mo", "Mo", "Mo", "Mo", "Mo", "Mo", "Mo", "Mo", "Mo", "Mo", "Mo", "Mo", "Mo", "Mo", "Mo", "Mo", "Mo", "Mo", "Mo", "Mo", "Mo", "Mo", "Mo", "Mo", "Mo", "Mo", "Mo"], "positions_A": [[1.258, -0.612, 16.683], [2.68, 2.844, 17.01], [3.386, 0.552, 16.867], [6.46, 3.173, 18.04], [4.7, 4.339, 16.729], [6.294, 1.386, 16.178], [2.311, 6.068, 18.16], [1.904, 8.373, 18.304], [2.912, 7.569, 16.13], [7.612, 8.93, 16.449], [4.816, 10.199, 16.076], [6.115, 6.901, 16.629], [8.68, -0.698, 19.304], [8.315, 2.523, 19.474], [9.247, 1.09, 17.706], [12.657, 5.062, 16.102], [8.213, 4.102, 15.983], [10.907, 2.321, 16.047], [7.662, 4.836, 19.445], [9.271, 8.934, 18.362], [8.233, 6.624, 17.889], [11.517, 8.879, 16.515], [9.067, 11.158, 15.874], [10.1, 6.738, 15.981], [0.879, 7.177, 14.497], [2.518, 10.017, 14.691], [-0.01, 0.079, 14.595], [1.769, 2.69, 14.576], [3.615, 5.362, 14.557], [5.287, 8.151, 14.598], [6.861, 10.931, 14.591], [4.399, 0.872, 14.514], [6.046, 3.473, 14.643], [7.723, 6.236, 14.632], [9.532, 8.98, 14.534], [8.666, 1.802, 14.68], [10.343, 4.449, 14.585], [0.45, 9.434, 13.144], [2.148, 0.469, 13.125], [10.853, 2.261, 13.127], [1.36, 4.922, 13.16], [3.073, 7.628, 13.173], [4.727, 10.369, 13.142], [6.515, 1.352, 13.081], [3.912, 3.128, 13.106], [5.636, 5.839, 13.11], [7.361, 8.556, 13.126], [9.117, 11.239, 13.098], [8.219, 4.049, 13.124], [9.978, 6.757, 13.119], [0.0, 0.0, 11.518], [1.736, 2.698, 11.518], [10.415, 4.497, 11.518], [0.868, 7.196, 11.518], [2.604, 9.894, 11.518], [4.34, 0.9, 11.518], [6.076, 3.598, 11.518], [3.472, 5.397, 11.518], [5.208, 8.095, 11.518], [6.944, 10.794, 11.518], [8.679, 1.799, 11.518], [7.811, 6.296, 11.518], [9.547, 8.995, 11.518], [10.849, 2.249, 10.037], [1.302, 4.947, 10.037], [9.981, 6.746, 10.037], [0.434, 9.444, 10.037], [2.17, 0.45, 10.037], [3.906, 3.148, 10.037], [5.642, 5.847, 10.037], [3.038, 7.646, 10.037], [4.774, 10.344, 10.037], [6.51, 1.349, 10.037], [8.245, 4.048, 10.037], [7.377, 8.545, 10.037], [9.113, 11.243, 10.037], [10.415, 4.497, 8.383], [0.868, 7.196, 8.383], [9.547, 8.995, 8.383], [0.0, 0.0, 8.383], [1.736, 2.698, 8.383], [3.472, 5.397, 8.383], [5.208, 8.095, 8.383], [2.604, 9.894, 8.383], [4.34, 0.9, 8.383], [6.076, 3.598, 8.383], [7.811, 6.296, 8.383], [6.944, 10.794, 8.383], [8.679, 1.799, 8.383], [9.981, 6.746, 7.052], [0.434, 9.444, 7.052], [9.113, 11.243, 7.052], [10.849, 2.249, 7.052], [1.302, 4.947, 7.052], [3.038, 7.646, 7.052], [4.774, 10.344, 7.052], [2.17, 0.45, 7.052], [3.906, 3.148, 7.052], [5.642, 5.847, 7.052], [7.377, 8.545, 7.052], [6.51, 1.349, 7.052], [8.245, 4.048, 7.052]]}}, {"contact_thickness": "7 planes", "contact_strains": [0.0316, -0.0045], "area_A2": 131.93, "weight": 0.5, "values": {"electron_barrier_eV": 1.231, "hole_barrier_eV": 1.014, "work_function_of_slab_underside_eV": 3.922, "vacuum_level_change_on_adding_sheet_eV": 1.095, "rigid_work_of_separation_J_per_m2": 5.22, "spacing_between_outer_planes_A": 1.592}, "largest_force_eV_per_A": 0.05, "structure_from_learned_potential": {"cell_A": [[11.283, 0.0, 0.0], [0.0, 11.693, 0.0], [0.0, 0.0, 28.232]], "symbols": ["Se", "Se", "Pd", "Pd", "Se", "Se", "Se", "Se", "Pd", "Pd", "Se", "Se", "Se", "Se", "Pd", "Pd", "Se", "Se", "Se", "Se", "Pd", "Pd", "Se", "Se", "Mo", "Mo", "Mo", "Mo", "Mo", "Mo", "Mo", "Mo", "Mo", "Mo", "Mo", "Mo", "Mo", "Mo", "Mo", "Mo", "Mo", "Mo", "Mo", "Mo", "Mo", "Mo", "Mo", "Mo", "Mo", "Mo", "Mo", "Mo", "Mo", "Mo", "Mo", "Mo", "Mo", "Mo", "Mo", "Mo", "Mo", "Mo", "Mo", "Mo", "Mo", "Mo", "Mo", "Mo", "Mo", "Mo", "Mo", "Mo", "Mo", "Mo", "Mo", "Mo", "Mo", "Mo", "Mo", "Mo", "Mo", "Mo", "Mo", "Mo", "Mo", "Mo", "Mo", "Mo", "Mo", "Mo", "Mo", "Mo", "Mo", "Mo", "Mo", "Mo", "Mo", "Mo", "Mo", "Mo", "Mo", "Mo", "Mo", "Mo", "Mo", "Mo", "Mo", "Mo", "Mo", "Mo", "Mo", "Mo", "Mo", "Mo", "Mo"], "positions_A": [[11.19, -1.4, 21.232], [11.904, 2.118, 20.155], [12.058, -0.26, 19.279], [15.394, 3.01, 17.643], [12.5, 4.899, 17.462], [13.481, 0.618, 17.459], [10.864, 4.86, 20.349], [11.436, 7.812, 21.169], [12.364, 6.496, 19.304], [16.124, 10.455, 17.668], [11.637, 9.463, 17.517], [14.31, 7.749, 17.644], [16.49, -0.114, 19.866], [16.897, 2.203, 19.387], [18.412, 0.501, 18.43], [21.49, 3.095, 18.706], [19.471, 4.025, 17.558], [20.966, 0.746, 18.291], [15.693, 5.156, 18.756], [17.237, 8.342, 18.683], [17.974, 6.05, 18.464], [21.036, 8.889, 19.805], [19.39, 9.922, 18.348], [20.485, 7.02, 18.119], [0.894, 7.227, 16.217], [2.564, 9.861, 16.192], [-0.067, -0.032, 16.206], [1.718, 2.746, 16.158], [3.504, 5.489, 16.357], [5.227, 8.058, 16.264], [7.058, 10.717, 16.097], [4.396, 0.868, 16.113], [6.111, 3.69, 16.106], [7.864, 6.265, 16.079], [9.463, 8.897, 16.295], [8.728, 1.798, 16.218], [10.4, 4.491, 16.158], [0.386, 9.468, 14.677], [2.178, 0.464, 14.664], [10.839, 2.284, 14.706], [1.31, 4.988, 14.641], [3.005, 7.674, 14.683], [4.817, 10.299, 14.726], [6.52, 1.365, 14.714], [3.871, 3.166, 14.709], [5.604, 5.851, 14.692], [7.379, 8.523, 14.685], [9.098, 11.253, 14.673], [8.227, 4.047, 14.633], [9.982, 6.728, 14.667], [0.0, 0.0, 13.101], [1.736, 2.698, 13.101], [10.415, 4.497, 13.101], [0.868, 7.196, 13.101], [2.604, 9.894, 13.101], [4.34, 0.9, 13.101], [6.076, 3.598, 13.101], [3.472, 5.397, 13.101], [5.208, 8.095, 13.101], [6.944, 10.794, 13.101], [8.679, 1.799, 13.101], [7.811, 6.296, 13.101], [9.547, 8.995, 13.101], [10.849, 2.249, 11.525], [1.302, 4.947, 11.525], [9.981, 6.746, 11.525], [0.434, 9.444, 11.525], [2.17, 0.45, 11.525], [3.906, 3.148, 11.525], [5.642, 5.847, 11.525], [3.038, 7.646, 11.525], [4.774, 10.344, 11.525], [6.51, 1.349, 11.525], [8.245, 4.048, 11.525], [7.377, 8.545, 11.525], [9.113, 11.243, 11.525], [10.415, 4.497, 9.987], [0.868, 7.196, 9.987], [9.547, 8.995, 9.987], [0.0, 0.0, 9.987], [1.736, 2.698, 9.987], [3.472, 5.397, 9.987], [5.208, 8.095, 9.987], [2.604, 9.894, 9.987], [4.34, 0.9, 9.987], [6.076, 3.598, 9.987], [7.811, 6.296, 9.987], [6.944, 10.794, 9.987], [8.679, 1.799, 9.987], [9.981, 6.746, 8.333], [0.434, 9.444, 8.333], [9.113, 11.243, 8.333], [10.849, 2.249, 8.333], [1.302, 4.947, 8.333], [3.038, 7.646, 8.333], [4.774, 10.344, 8.333], [2.17, 0.45, 8.333], [3.906, 3.148, 8.333], [5.642, 5.847, 8.333], [7.377, 8.545, 8.333], [6.51, 1.349, 8.333], [8.245, 4.048, 8.333], [9.547, 8.995, 7.0], [0.0, 0.0, 7.0], [8.679, 1.799, 7.0], [10.415, 4.497, 7.0], [0.868, 7.196, 7.0], [2.604, 9.894, 7.0], [4.34, 0.9, 7.0], [1.736, 2.698, 7.0], [3.472, 5.397, 7.0], [5.208, 8.095, 7.0], [6.944, 10.794, 7.0], [6.076, 3.598, 7.0], [7.811, 6.296, 7.0]]}, "structure_after_dft": {"cell_A": [[11.283, 0.0, 0.0], [0.0, 11.693, 0.0], [0.0, 0.0, 28.232]], "symbols": ["Se", "Se", "Pd", "Pd", "Se", "Se", "Se", "Se", "Pd", "Pd", "Se", "Se", "Se", "Se", "Pd", "Pd", "Se", "Se", "Se", "Se", "Pd", "Pd", "Se", "Se", "Mo", "Mo", "Mo", "Mo", "Mo", "Mo", "Mo", "Mo", "Mo", "Mo", "Mo", "Mo", "Mo", "Mo", "Mo", "Mo", "Mo", "Mo", "Mo", "Mo", "Mo", "Mo", "Mo", "Mo", "Mo", "Mo", "Mo", "Mo", "Mo", "Mo", "Mo", "Mo", "Mo", "Mo", "Mo", "Mo", "Mo", "Mo", "Mo", "Mo", "Mo", "Mo", "Mo", "Mo", "Mo", "Mo", "Mo", "Mo", "Mo", "Mo", "Mo", "Mo", "Mo", "Mo", "Mo", "Mo", "Mo", "Mo", "Mo", "Mo", "Mo", "Mo", "Mo", "Mo", "Mo", "Mo", "Mo", "Mo", "Mo", "Mo", "Mo", "Mo", "Mo", "Mo", "Mo", "Mo", "Mo", "Mo", "Mo", "Mo", "Mo", "Mo", "Mo", "Mo", "Mo", "Mo", "Mo", "Mo", "Mo", "Mo", "Mo"], "positions_A": [[11.234, -1.567, 21.16], [12.358, 2.426, 20.042], [11.882, -0.2, 19.254], [15.347, 3.098, 17.598], [12.447, 4.869, 17.25], [13.504, 0.534, 17.473], [11.554, 4.635, 20.443], [11.703, 7.779, 20.978], [12.972, 6.394, 19.35], [16.148, 10.491, 17.655], [11.619, 9.531, 17.504], [14.326, 7.914, 17.812], [16.492, -0.044, 19.808], [17.01, 2.2, 19.204], [18.534, 0.359, 18.419], [21.678, 3.153, 18.736], [19.366, 4.065, 17.879], [21.012, 0.848, 18.292], [15.217, 5.122, 19.013], [17.311, 8.207, 18.581], [17.186, 5.852, 17.593], [21.185, 8.663, 19.608], [19.39, 9.693, 18.274], [21.148, 6.858, 17.785], [0.907, 7.275, 16.238], [2.57, 9.806, 16.175], [-0.079, -0.015, 16.179], [1.727, 2.686, 16.128], [3.446, 5.606, 16.448], [5.102, 8.101, 16.203], [7.025, 10.705, 16.068], [4.395, 0.906, 16.112], [6.201, 3.526, 16.105], [8.007, 6.202, 16.162], [9.508, 8.84, 16.194], [8.808, 2.011, 16.266], [10.164, 4.503, 16.218], [0.398, 9.471, 14.656], [2.179, 0.462, 14.67], [10.839, 2.278, 14.651], [1.299, 4.963, 14.608], [3.032, 7.652, 14.601], [4.799, 10.346, 14.668], [6.545, 1.327, 14.69], [3.898, 3.156, 14.686], [5.626, 5.814, 14.718], [7.371, 8.518, 14.647], [9.109, 11.253, 14.646], [8.23, 4.064, 14.571], [10.004, 6.728, 14.603], [0.0, 0.0, 13.105], [1.736, 2.698, 13.105], [10.415, 4.497, 13.105], [0.868, 7.196, 13.105], [2.604, 9.894, 13.105], [4.34, 0.9, 13.105], [6.076, 3.598, 13.105], [3.472, 5.397, 13.105], [5.208, 8.095, 13.105], [6.944, 10.794, 13.105], [8.679, 1.799, 13.105], [7.811, 6.296, 13.105], [9.547, 8.995, 13.105], [10.849, 2.249, 11.546], [1.302, 4.947, 11.546], [9.981, 6.746, 11.546], [0.434, 9.444, 11.546], [2.17, 0.45, 11.546], [3.906, 3.148, 11.546], [5.642, 5.847, 11.546], [3.038, 7.646, 11.546], [4.774, 10.344, 11.546], [6.51, 1.349, 11.546], [8.245, 4.048, 11.546], [7.377, 8.545, 11.546], [9.113, 11.243, 11.546], [10.415, 4.497, 10.005], [0.868, 7.196, 10.005], [9.547, 8.995, 10.005], [0.0, 0.0, 10.005], [1.736, 2.698, 10.005], [3.472, 5.397, 10.005], [5.208, 8.095, 10.005], [2.604, 9.894, 10.005], [4.34, 0.9, 10.005], [6.076, 3.598, 10.005], [7.811, 6.296, 10.005], [6.944, 10.794, 10.005], [8.679, 1.799, 10.005], [9.981, 6.746, 8.393], [0.434, 9.444, 8.393], [9.113, 11.243, 8.393], [10.849, 2.249, 8.393], [1.302, 4.947, 8.393], [3.038, 7.646, 8.393], [4.774, 10.344, 8.393], [2.17, 0.45, 8.393], [3.906, 3.148, 8.393], [5.642, 5.847, 8.393], [7.377, 8.545, 8.393], [6.51, 1.349, 8.393], [8.245, 4.048, 8.393], [9.547, 8.995, 7.049], [0.0, 0.0, 7.049], [8.679, 1.799, 7.049], [10.415, 4.497, 7.049], [0.868, 7.196, 7.049], [2.604, 9.894, 7.049], [4.34, 0.9, 7.049], [1.736, 2.698, 7.049], [3.472, 5.397, 7.049], [5.208, 8.095, 7.049], [6.944, 10.794, 7.049], [6.076, 3.598, 7.049], [7.811, 6.296, 7.049]]}}], "notes_on_the_results": {"notes": ["in the first cell, the atoms of the sheet's lowest plane lie from 1.28 to 2.14 Å over the contact's top plane, and the barriers are means over places that differ by up to 0.22 eV", "in the second cell, the atoms of the sheet's lowest plane lie from 1.06 to 2.10 Å over the contact's top plane, and the barriers are means over places that differ by up to 0.35 eV", "a bond in the sheet has changed by over 10%, so the barriers only say where the free sheet's edges would lie"]}, "run_times": ["starting structure from the learned potential PET-MAD, 2 runs (102 to 115 atoms): 165 to 172 s each on 16 vCPUs (AMD EPYC).", "r²SCAN+rVV10 relaxation in our DFT code, 3 runs (102 to 115 atoms): 1,750 to 2,825 s each on 60 vCPUs (AMD EPYC, Intel Xeon).", "r²SCAN+rVV10 single point in our DFT code, 2 runs (102 to 115 atoms): 198 to 249 s each on 60 vCPUs (AMD EPYC, Intel Xeon).", "r²SCAN+rVV10 single points on the whole and its two parts in our DFT code, 2 runs (102 to 115 atoms): 176 to 237 s each on 60 vCPUs (AMD EPYC, Intel Xeon)."]}